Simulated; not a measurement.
{"formula": "MgHg4Te5", "space_group": "I-4m2", "property": "band gap under pressure", "method": {"name": "r²SCAN+rVV10, from cells of slightly less and more volume with the shape and atoms relaxed, at 0 K", "program": "dft", "known_error": "In our tests of r²SCAN on nine mostly stiff crystals without moments, the gap's dE/d ln V was on average 1.0 eV from the measured one and its dE/dP 7 meV per GPa, though a soft crystal's error per GPa can be many times that."}, "notes": ["The remaining notes are on the crystal's structure and ground state.", "With spin–orbit coupling a gap in r²SCAN+rVV10 is usually too narrow, so it needn't be nearer the real one than the gap without."], "caution": "Some of these results are doubtful; see the notes after them.", "structure": {"cell": {"a": 4.612, "c": 32.401}, "sites": [["Mg", "2a", 0, 0, 0], ["Hg", "4e", 0, 0, 0.1996], ["Hg", "4e", 0, 0, 0.401], ["Te", "2c", 0, 0.5, 0.25], ["Te", "4f", 0, 0.5, 0.0481], ["Te", "4f", 0, 0.5, 0.6493]], "relaxed_in": "r²SCAN+rVV10", "starting_structure": "a calculated one from the Materials Project"}, "values": {"gap_slope_with_pressure_meV_per_GPa": 58.7, "gap_slope_with_log_volume_eV": -2.47, "least_direct_gap_slope_with_log_volume_eV": -2.47, "hydrostatic_bulk_modulus_GPa": 42.0}, "ground_state": {"method": "r²SCAN+rVV10", "program": "dft", "energy_above_hull_meV_per_atom": 7, "band_gap_eV": 0.1, "band_gap_with_spin_orbit_eV": 0.0, "magnetic_order": "none"}, "notes_on_the_results": {"notes": ["With 1% less and more volume (steps of 0.01 in ln V), and the shape and atoms relaxed, the pressure changes by +0.43 and −0.41 GPa, which is a bulk modulus of 42.0 GPa. Each 1% of volume changes a by 0.32% and c by 0.36%.", "The r²SCAN+rVV10 gap changes by +25 meV when squeezed and by −24 meV when stretched, so dE/d ln V is −2.47 eV and dE/dP is 58.7 meV per GPa.", "The gap stays direct, so the least direct gap has nearly the same slope.", "Spin–orbit coupling closes the gap in r²SCAN+rVV10, so these values, which leave it out, may be far off.", "The remaining notes are on the crystal's structure and ground state.", "In r²SCAN+rVV10, a gap as narrow as this crystal's is often half the real one, or less."]}, "run_times": {"this_property": ["r²SCAN+rVV10 relaxation in a fixed cell, 5 runs (10 atoms, 128 k-points): from 7 s (1 step) to 17 s (3 steps) on 16 vCPUs (AMD EPYC), summing to 64 s.", "r²SCAN+rVV10 single point with band energies, 2 runs (10 atoms): 13 s (81 k-points, bands at 53 k-points) and 15 s (128 k-points, bands at 91 k-points) on 16 vCPUs (AMD EPYC).", "Together these used 25 vCPU-minutes."]}}